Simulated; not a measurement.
{"formula": "CsPbI2Cl", "space_group": "P4/mmm", "property": "orbital make-up of the electronic states", "method": {"name": "r²SCAN+rVV10, with Löwdin's projections of the states", "program": "our DFT code", "known_error": "In our tests on 61 crystals, our DFT code and VASP agreed within 0.05 eV on a centre and 1 point on a share nine times in ten, but another choice of orbitals often changes a share by 10 to 60% of itself, and typically moves a centre by 0.1 eV, or by 0.3 for an early metal's d and 0.7 for a metal's p."}, "notes": ["Our DFT code projects the states on free atoms' orbitals, made orthogonal by Löwdin's method, and our own script averages over energy, so counts and shares are approximate.", "A shell's centre is the mean energy of the middle 80% of its filled states, over all its element's atoms, and its marks are the means around their 10% and 90% points. Its count includes its share of the bonds, so a formally empty shell has one too.", "Energies are from the valence-band top, and states are counted down to −17 eV. A shell may have gaps between its marks, so its centre is a mean and needn't be a level. Weight in a distant band can pull a mark far out, and the centre too.", "The shares of the highest filled and the lowest empty state are means over any states that are degenerate with them. Those within 0.3 eV can differ, since a flatter band nearby can outweigh that state.", "The rest of the states lies in shells that aren't named, such as most elements' outer s, or in no orbital, as between the atoms. Most metals' empty p shells aren't projected on, so their neighbours' counts and shares take in part of that weight.", "The empty d shell of Cs isn't projected on, so the other atoms' shares take in part of that weight.", "These states are calculated without spin–orbit coupling, which would split Cs 5p, I 5p and Pb 6p, and could mix or swap the make-up of the band edges.", "The remaining notes are on the crystal's structure and ground state.", "Without spin–orbit coupling, the gap in r²SCAN+rVV10 of a compound of Pb, Bi or Po can be far wider than the real one, as it is in PbTe and Bi₂Te₃.", "With spin–orbit coupling a gap in r²SCAN+rVV10 is usually too narrow, so it needn't be nearer the real one than the gap without."], "values": {"filled_shells": {"Cs 5p": {"electrons_per_atom": 6.0, "centre_eV": -8.53, "lower_mark_eV": -8.6, "upper_mark_eV": -8.5}, "Pb 6s": {"electrons_per_atom": 1.9, "centre_eV": -7.33, "lower_mark_eV": -9.9, "upper_mark_eV": -1.5}, "Pb 6p": {"electrons_per_atom": 1.5, "centre_eV": null, "lower_mark_eV": null, "upper_mark_eV": -2.0}, "I 5p": {"electrons_per_atom": 5.4, "centre_eV": -2.1, "lower_mark_eV": -3.5, "upper_mark_eV": -1.4}, "Cl 3p": {"electrons_per_atom": 5.6, "centre_eV": -2.81, "lower_mark_eV": -4.3, "upper_mark_eV": -1.8}}, "shares_within_0.3_eV_of_the_valence_band_top_percent": {"I 5p": 47, "Pb 6s": 27, "Cl 3p": 17, "Pb 6p": 7, "the rest": 2}, "shares_within_0.3_eV_of_the_conduction_band_bottom_percent": {"Pb 6p": 81, "I 5p": 5, "Cl 3p": 1, "the rest": 14}, "shares_of_the_highest_filled_state_percent": {"I 5p": 51, "Pb 6s": 30, "Cl 3p": 18}, "shares_of_the_lowest_empty_state_percent": {"Pb 6p": 86, "the rest": 14}}, "structure": {"cell": {"a": 6.31, "c": 5.592}, "sites": [["Cs", "1a", 0, 0, 0], ["Pb", "1d", 0.5, 0.5, 0.5], ["I", "2e", 0, 0.5, 0.5], ["Cl", "1c", 0.5, 0.5, 0]], "relaxed_in": "r²SCAN+rVV10", "starting_structure": "a calculated one from the Alexandria database"}, "ground_state": {"method": "r²SCAN+rVV10", "program": "our DFT code", "energy_above_hull_meV_per_atom": 56, "magnetic_order": "none"}, "notes_on_the_results": {"notes": ["Part of Pb 6p lies far down, among the s bands, which pull its lower mark down to −13.3 eV, and can pull its centre too, which comes out at −4.76 eV, so neither is given as a value.", "The highest energy at which Cs 5p holds most of the states is −8.46 eV, with no empty range between that and the next filled states."]}, "run_times": {"this_property": ["Our DFT code, r²SCAN+rVV10 single point with density of states (5 atoms, 80 k-points, 810-point k-mesh for the density of states): 17 s on 16 vCPUs (Intel Xeon)."]}}